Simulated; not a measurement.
{"step": "Mo(PF3)6* → Mo(PF3)5* + PF3*", "covered_by": "N(CH3)2*, 2 in the cell, or 1.2 a nm²", "face": "tetragonal MoSi₂(112)", "about": "Part of a network of reactions for the thermal atomic layer deposition of MoSi2 on itself. The slab was cut from the crystal at rev-vdW-DF2's lattice (a = 3.215, c = 7.867 Å), and is 8.3 Å thick, with its lowest 57% of atoms held and Si outermost. In rev-vdW-DF2 it had the lowest surface energy of 19 endings of 9 low-index faces that aren't polar, each in its smallest cell, at chemical potentials midway between those of the film's equilibria with its two neighbouring solids. In rev-vdW-DF2's tests of this slab with Cl, CO and an adatom, a finer k-mesh than the energies' moved an energy of adsorption by up to 0.02 eV (1.8%), a wider cell (where the site was the same) by 0.03 eV (2.3%), and more held layers by 0.09 eV (7.4%), where the percentages are of those energies' mean size. Its outer atoms shift off their symmetric places, in patterns that lie within 0.02 eV a cell of one another. The film is taken to be this form of the crystal, though it may grow in another, or be amorphous.", "method": "Plane-wave PAW DFT in our DFT code. rev-vdW-DF2 made the structures and vibrations, from starts that learned potentials proposed, and r²SCAN+rVV10, optB88-vdW and RPBE are single points on those structures. optB88-vdW is close kin to rev-vdW-DF2, so their agreement shows little. RPBE has no dispersion, so it binds large fragments too weakly, to the slab and to each other. A star marks what is adsorbed. Energies are electronic, with no zero-point energy unless they say so. PET-MAD ran with D3 dispersion. The slab is Mo32Si80, with its lowest 64 atoms held, in a cell of 1.65 nm² by 30 Å, with a dipole correction. Its k-mesh is 2×2 shifted for structures and 2×2 shifted for energies, which are extrapolated from a Gaussian smearing of 0.2 eV. Each energy had a search for lower electronic states. rev-vdW-DF2's also tested for a magnet, and the other methods have spin only where it found one. In a bond or a structure the slab's atoms are marked (s) and the layer's (l), and z is from the slab's highest atom under the layer alone. Atoms count as bonded within 1.22 times the sum of their covalent radii plus 0.1 Å, and hollows of different stacking aren't told apart. Wavenumbers are with the slab held still, so by the reduced mass the stretch of a bond to one of its atoms is too low, by up to about half where that atom is much the lighter. The layer is held still too, so the stretch of a heavy atom's bond to one of its light atoms can be several times too low. The layer's copies are spectators, and whatever the equation names is added to them. Every structure has that same count, which stay whole on the slab but are arranged anew, and its energy is taken against the layer alone, as its own search arranged it, which needn't be the lowest way. What is added can squeeze the spectators into the rest of a small cell, which can cost more than on a wide face at this coverage. Only a metal atom that is added, bare or in a complex, may bond to spectators, and not if one of its ligands is their like. Any other bond to one counts as another species, and so as another step. Whether such a layer would form, or last at a process's temperature, isn't tested here. Each reactant and product is at its lowest found, in a cell of its own with the whole layer. But Mo(PF3)6* was sought by landing the free molecule, so a lower form may lie behind a barrier. A path may pass through such a form, and the values still count from the given one.", "the_layer_alone_in_rev-vdW-DF2": {"copies_by_their_bonds": {"N to 1 Si": 2}}, "search": "The learned potential PET-MAD began 18 scans and 40 guesses with the bonds half made, tried tops in 64 further arrangements of the spectators, and refined the lowest. DFT tried 2 of its lowest paths, and a lower one may exist. Moves between sites, of the spectators too, are taken to be faster than the step.", "known_errors": ["Against 15 barriers of small molecules on Ru, Rh, Ir and NiAl, derived from measurements (three are those of functionals that match molecular beams, one of them RPBE), the mean absolute error was 0.41 eV (46% of the mean size) in rev-vdW-DF2, 0.50 (55%) in r²SCAN+rVV10, 0.35 (39%) in optB88-vdW and 0.16 (18%) in RPBE. On average rev-vdW-DF2 put the 7 from the gas 0.56 eV (77%) too low, the 5 splittings on the surface 0.29 eV (31%) too low and the 3 recombinations 0.28 eV (22%) too high. In rev-vdW-DF2, 29 differences between them of over 0.2 eV (0.87 on average) were 58% off, and 86% had the right sign. So rev-vdW-DF2 missed our pass mark (0.2 eV and 25%, with differences under 50% off and 85% right in sign). RPBE met it. Trends between faces are barely tested. No measured case had a halogen, a precursor or a large ligand, or was on Mo or a silicide.", "In all 26 whole reactions that were checked against tabulated enthalpies (of metal halides, carbonyls and RuO₄), all four methods put the way from the gaseous precursor to the film too far uphill, by a mean 1.6 to 1.9 eV a molecule (47% to 57% of the mean size). Their spread doesn't show this error, and how it's shared among the steps is unknown.", "That check is of clean faces. Among spectators only two values were checked, water's binding among O on Ru and CO's barrier to burning among O on Rh (with 0.44 of a layer, against the measured 0.5), and the mean absolute error was 0.18 eV (20% of the mean size) in rev-vdW-DF2, 0.33 (37%) in r²SCAN+rVV10, 0.18 (21%) in optB88-vdW and 0.27 (30%) in RPBE. These are too few for a pass.", "A lower arrangement may exist. A fragment that is no step's reactant has seldom had such a start.", "Of 161 random states and tops on covered faces, a search twice as long from another seed found one lower by over 0.1 eV for 29 (18%), by 1.12 eV at most, and only a higher one for 25. It found one for 1 of the 2 that had none.", "In 14 random cases with no spin in the narrower cells, VASP's r²SCAN+rVV10 gave the saddles' heights over their two ends within 0.008 eV of this program's on average (1.0% of their mean size), and 0.04 eV at worst."], "outcome": "The top is a saddle that was converged on DFT's forces, with a negative curvature along its mode. DFT relaxations from its two sides gave the structures before and after it. Those could stop at 0.05 eV/Å, so either may be a shelf and no true minimum.", "top_above_the_reactants_eV": {"covered": {"rev-vdW-DF2": 1.31, "r²SCAN+rVV10": 1.48, "optB88-vdW": 1.2, "RPBE": 1.52, "range": "0.32 eV, 23% of their mean size (0.28 eV without RPBE)"}, "clean": {"rev-vdW-DF2": 1.35, "r²SCAN+rVV10": 1.48, "optB88-vdW": 1.25, "RPBE": 1.63}}, "top_above_the_free_molecule_eV": {"covered": {"rev-vdW-DF2": 0.71, "r²SCAN+rVV10": 0.74, "optB88-vdW": 0.31, "RPBE": 1.93, "range": "1.62 eV, 176% of their mean size (0.43 eV without RPBE)", "signs": "agree"}, "clean": {"rev-vdW-DF2": 0.83, "r²SCAN+rVV10": 0.84, "optB88-vdW": 0.51, "RPBE": 1.97}}, "rise_of_the_top_from_the_clean_face_eV": {"rev-vdW-DF2": -0.12, "r²SCAN+rVV10": -0.09, "optB88-vdW": -0.2, "RPBE": -0.04, "range": "0.16 eV, 142% of their mean size (0.11 eV without RPBE)", "signs": "agree"}, "rates": {"about": "By transition-state theory, at kT/h over the highest in free energy of the top and the two sides, with no tunnelling, diffusion or count of equivalent paths. Where two fragments meet, a constant is per site, and is to be multiplied by both coverages. The adsorbate's atoms vibrate harmonically on a rigid slab, with imaginary modes and those under 50 cm⁻¹ raised to that, which understates the entropy of what is loosely bound. They leave out the layer's own vibrations and the entropy of its arrangements. The products apart have no energy here, so no rise to them is counted.", "°C": [200, 300, 400], "forward": {"rev-vdW-DF2_zero_point_change_to_the_top_eV": -0.05, "rev-vdW-DF2_prefactor_over_the_top_at_300_°C_per_s": "9.7e+12", "log10_rate_constant_per_s": {"rev-vdW-DF2": [-0.5, 1.9, 3.6], "r²SCAN+rVV10": [-2.3, 0.4, 2.4], "optB88-vdW": [0.7, 2.9, 4.4], "RPBE": [-2.7, 0.1, 2.0], "range": [3.4, 2.8, 2.4], "range_without_RPBE": [3.0, 2.5, 2.0]}}, "from_the_gas": {"about": "Of an ideal gas that is trapped at every collision, and then either leaves or takes this step, on 15 sites a nm². It assumes a free way to where the path begins, which may be a ready hole in the layer, so the real chance may be orders of magnitude lower.", "collisions_per_site_and_s_at_10_Pa": [3200.0, 2900.0, 2700.0], "log10_chance_per_collision_if_the_way_in_is_free": {"rev-vdW-DF2": [-12.6, -11.2, -10.1], "r²SCAN+rVV10": [-13.0, -11.4, -10.3], "optB88-vdW": [-8.4, -7.7, -7.1], "RPBE": [-25.6, -21.9, -19.2], "range": [17.2, 14.2, 12.1], "range_without_RPBE": [4.6, 3.7, 3.2]}}}, "in_rev-vdW-DF2": {"apart": {"Mo(PF3)6*": "it lies clear of the slab"}, "along_the_path": {"before": {"eV_against_the_top_on_the_structures_mesh": -1.29, "parting_Mo1–P7_Å": 2.38, "bonded": "it lies clear of the slab"}, "top": {"eV_against_the_top_on_the_structures_mesh": 0.0, "parting_Mo1–P7_Å": 3.59, "bonded": "it lies clear of the slab"}, "after": {"eV_against_the_top_on_the_structures_mesh": -1.59, "parting_Mo1–P7_Å": 6.22, "bonded": "Mo to 1 Si"}}, "at_the_top": {"bonds_to_the_slab_Å": "none, and the nearest contact is 3.20 Å", "own_bonds_Å": {"Mo1–P3": 2.25, "F2–P3": 1.59, "P3–F4": 1.58, "P3–F5": 1.58, "F6–P7": 1.59, "P7–F8": 1.59, "P7–F9": 1.59, "Mo1–P11": 2.35, "F10–P11": 1.58, "P11–F12": 1.59, "P11–F13": 1.59, "Mo1–P15": 2.37, "F14–P15": 1.58, "P15–F16": 1.6, "P15–F17": 1.57, "Mo1–P19": 2.36, "F18–P19": 1.59, "P19–F20": 1.59, "P19–F21": 1.58, "Mo1–P23": 2.37, "F22–P23": 1.58, "P23–F24": 1.6, "P23–F25": 1.58}, "bader_charge_e": -0.36, "bader_charges_e": {"Mo1": 0.61, "F2": -0.79, "P3": 2.21, "F4": -0.79, "F5": -0.79, "F6": -0.79, "P7": 2.35, "F8": -0.8, "F9": -0.81, "F10": -0.81, "P11": 2.2, "F12": -0.79, "F13": -0.82, "F14": -0.79, "P15": 2.22, "F16": -0.8, "F17": -0.79, "F18": -0.82, "P19": 2.2, "F20": -0.79, "F21": -0.81, "F22": -0.79, "P23": 2.22, "F24": -0.8, "F25": -0.79}, "work_function_eV": {"the_layer_alone": 4.12, "with_it": 4.95}, "wavenumbers_cm-1": "46i 8 12 15 21 25 28 31 36 44 49 57 58 64 66 72 74 78 83 86 89 95 102 106 170 171 174 191 197 199 200 206 209 217 222 224 308 312 317 318 333 337 346 347 358 361 363 371 387 390 400 448 466 470 480 488 510 757 760 770 778 784 788 792 795 799 801 803 804 808 821 829 840 848 880", "to_the_nearest_spectators_Å": ["F18–H(l) 2.69", "F8–H(l) 3.86"], "structure_Å": "Mo1 0.00 0.00 4.25; F2 0.04 3.02 5.66; P3 0.04 1.46 5.97; F4 1.25 1.47 7.00; F5 -1.11 1.49 7.05; F6 -0.08 -3.94 4.53; P7 -0.18 -3.38 3.05; F8 -1.40 -4.29 2.58; F9 1.00 -4.24 2.43; F10 -1.40 2.61 2.47; P11 -1.71 1.28 3.27; F12 -2.81 1.92 4.22; F13 -2.73 0.63 2.24; F14 3.06 -0.53 5.69; P15 1.73 -1.27 5.24; F16 2.45 -2.42 4.40; F17 1.50 -2.09 6.57; F18 2.81 0.66 2.32; P19 1.72 1.29 3.28; F20 2.76 1.97 4.27; F21 1.40 2.60 2.45; F22 -2.99 -0.40 5.88; P23 -1.72 -1.19 5.36; F24 -2.53 -2.34 4.60; F25 -1.42 -1.99 6.68; H(l) 4.95 -0.71 3.21; H(l) -5.16 -4.79 1.88"}}, "notes": ["In RPBE the reactant lies above the free molecule at this structure, so barriers and rates from that state mean little there."], "run_times": ["a search for a fragment's layers with the learned potential PET-MAD (229 atoms): 10,271 s on 16 vCPUs (AMD EPYC).", "anneals by molecular dynamics, and relaxations with a learned potential, and not DFT (130 atoms): 50 s on one shared H100.", "relaxations with a learned potential, and not DFT (130 atoms): 1 s on one shared H100.", "rev-vdW-DF2 relaxation of a slab in our DFT code, 4 runs (130 atoms): 186 to 1,088 s each on 16 vCPUs (AMD EPYC, Intel Xeon).", "rev-vdW-DF2 single point on a slab in our DFT code, with a search for lower electronic states, 4 runs (130 to 155 atoms): 35 to 534 s each on 16 vCPUs (AMD EPYC, Intel Xeon).", "a search for a fragment's poses with the learned potential PET-MAD (137 atoms): 2,255 s on 16 vCPUs (AMD EPYC).", "a search for a step's saddles with the learned potential PET-MAD, 2 runs (137 to 155 atoms): 2,816 to 5,584 s each on 16 vCPUs (AMD EPYC, Intel Xeon).", "a search for a fragment's poses among spectators with the learned potential PET-MAD (155 atoms): 1,310 s on 16 vCPUs (Intel Xeon).", "rev-vdW-DF2 search for a saddle and its ends in our DFT code, with the learned potential PET-MAD choosing the steps (155 atoms): 6,504 s on 16 vCPUs (AMD EPYC).", "r²SCAN+rVV10 single point on a slab in our DFT code, with a search for lower electronic states, 2 runs (130 to 155 atoms): 168 to 421 s each on 16 vCPUs (AMD EPYC, Intel Xeon).", "optB88-vdW single point on a slab in our DFT code, with a search for lower electronic states, 2 runs (130 to 155 atoms): 50 to 84 s each on 16 vCPUs (AMD EPYC, Intel Xeon).", "RPBE single point on a slab in our DFT code, with a search for lower electronic states, 2 runs (130 to 155 atoms): 55 to 82 s each on 16 vCPUs (AMD EPYC, Intel Xeon).", "rev-vdW-DF2 force constants of an adsorbate by finite differences in our DFT code, 5 runs (155 atoms): 692 to 3,207 s each on 16 vCPUs (AMD EPYC, Intel Xeon)."]}